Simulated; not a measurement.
{"formula": "Y4Se2S", "space_group": "R-3m", "property": "band gap", "method": {"name": "HSE06, without phonons or spin–orbit coupling", "program": "dft", "known_error": "In our tests HSE06 left no gap in two magnets that are measured to have one of about 1 eV or more."}, "notes": ["The calculation keeps the crystal's symmetry, so it could miss a gap that needs orbitals or charges to order, or atoms to pair.", "The remaining notes are on the crystal's structure and ground state.", "r²SCAN+rVV10 can give a metal moments that are too large, or that the real one lacks, and can choose the wrong order."], "caution": "The crystal's structure or ground state is in some doubt; see the notes after the results.", "values": {"band_gap_eV": 0.0, "sizes_of_the_largest_moments_within_atomic_spheres_μB": {"Y": 0.17}}, "structure": {"cell": {"a": 3.899, "c": 39.4}, "sites": [["Y", "6c", 0, 0, 0.1314], ["Y", "6c", 0, 0, 0.2938], ["Se", "6c", 0, 0, 0.418], ["S", "3a", 0, 0, 0]], "relaxed_in": "r²SCAN+rVV10", "starting_structure": "a calculated one from the Alexandria database"}, "ground_state": {"method": "r²SCAN+rVV10", "program": "dft", "energy_above_hull_meV_per_atom": 7, "band_gap_eV": 0.0, "magnetic_order": "ferromagnetic", "kind_of_order_is_decided_in_this_method": false}, "notes_on_the_results": {"notes": ["Neither spin has a gap at the Fermi level in HSE06.", "The remaining notes are on the crystal's structure and ground state.", "The magnetic order is undecided, since the lowest states are too close to rank with confidence."]}, "run_times": {"this_property": ["HSE06 single point with band energies (7 atoms, 100 k-points, bands at 11 k-points, spin-polarised): 5.5 min on 16 vCPUs (AMD EPYC)."]}}